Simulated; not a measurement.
{"formula": "Ba6Te5S", "space_group": "C2/m", "property": "spin–orbit splittings at the band edges", "method": {"name": "r²SCAN with spin–orbit coupling", "program": "dft", "known_error": "In our tests on 11 semiconductors with no atom heavier than tellurium, r²SCAN's split-off energies were typically 5% under the measured ones (in Carrier and Wei, arXiv:cond-mat/0403409), while its gaps are usually too narrow, and its spin splittings have had only one test against measurement (Sakano et al., arXiv:1205.3005)."}, "notes": ["The bands, and so the gap, were made self-consistent with spin–orbit coupling, with no atom moved.", "The crystal has an inversion, which with time reversal keeps every level twofold, so no band's spins are split.", "Coordinates of k are in the reciprocal axes of the conventional cell.", "The remaining notes are on the crystal's structure and ground state.", "The gap in r²SCAN+rVV10 is typically 20 to 30% too narrow, by our tests.", "With spin–orbit coupling a gap in r²SCAN+rVV10 is usually too narrow, so it needn't be nearer the real one than the gap without."], "structure": {"cell": {"a": 8.474, "b": 14.668, "c": 8.464, "beta": 109.52}, "sites": [["Ba", "4i", 0.263, 0, 0.7421], ["Ba", "8j", 0.2398, 0.3408, 0.7417], ["Te", "2a", 0, 0, 0], ["Te", "4g", 0, 0.3294, 0], ["Te", "4h", 0, 0.1662, 0.5], ["S", "2d", 0, 0.5, 0.5]], "relaxed_in": "r²SCAN+rVV10", "starting_structure": "a calculated one from the Alexandria database"}, "values": {"r²SCAN_gap_without_the_coupling_eV": 1.97, "r²SCAN_gap_with_the_coupling_eV": 1.73, "valence_top_at": "Γ", "conduction_bottom_at": "zone-boundary point k = (0.5, 0.5, −0.5)", "valence_spin_splitting_meV": 0, "valence_spin_splitting_coefficient_α_eV_Å": 0, "conduction_spin_splitting_meV": 0, "conduction_spin_splitting_coefficient_α_eV_Å": 0}, "ground_state": {"method": "r²SCAN+rVV10", "program": "dft", "energy_above_hull_meV_per_atom": 23, "magnetic_order": "none"}, "notes_on_the_results": {"notes": ["Without the coupling, the valence edge at Γ has three levels within 11 meV. With it, the second pair of levels there lies 7.9 meV lower than the first, and the third 770 meV lower. The closest fit to one threefold level has a split-off energy of 766 meV. That doesn't count as a value, since without the coupling another level lies 816 meV lower, and the coupling here may be strong enough to mingle the two.", "Without the coupling, the conduction edge isn't a threefold level that lies clear of the other bands, so it gets no split-off energy."]}, "run_times": {"this_property": ["r²SCAN single point (12 atoms, 3×3×3 k-mesh): 15 s on 4 vCPUs (AMD EPYC).", "r²SCAN single point (12 atoms, 100 k-points): 10 s on 16 vCPUs (AMD EPYC).", "r²SCAN single point with band energies, 3 runs (12 atoms, 3×3×3 k-mesh): from 12 s (bands at 34 k-points) to 16 s (bands at 75 k-points) on 16 vCPUs (AMD EPYC), summing to 42 s.", "r²SCAN+SOC single point with band energies (12 atoms, 3×3×3 k-mesh, with a search for the band edges over many further k-points): 21 s on 16 vCPUs (AMD EPYC).", "Together these used 20 vCPU-minutes."]}}